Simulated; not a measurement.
{"formula": "KYBeTe3", "space_group": "Cmcm", "property": "electric field gradients and quadrupole couplings", "method": {"name": "r²SCAN+rVV10", "program": "dft", "known_error": "In our tests on 74 crystals, 83 quadrupole couplings of various elements lay typically 10% from the measured ones, and within 25% four times in five, though small ones can be far off."}, "notes": ["The gradients are for atoms at rest. Vzz is the tensor's principal value of largest size. A coupling is the size of eQVzz/h, for the isotope's tabulated quadrupole moment Q (Stone, IAEA, INDC(NDS)-0833, 2021). A site's number counts its element's sites in the structure's order.", "Spin–orbit coupling is left out, which can move the gradients at and beside Te. In our tests it moved some heavy elements' by next to nothing, and Bi's in Bi₂Se₃ by over half.", "The remaining notes are on the crystal's structure and ground state.", "The gap in r²SCAN+rVV10 is typically 20 to 30% too narrow, by our tests.", "With spin–orbit coupling a gap in r²SCAN+rVV10 is usually too narrow, so it needn't be nearer the real one than the gap without."], "values": {"sites": {"K": {"Vzz_1e21_V_per_m2": 0.33, "asymmetry": 0.37, "Vzz_axis": "along c", "isotope": "39K", "quadrupole_coupling_size_MHz": 0.483, "highest_NQR_line_MHz": 0.247}, "Y": {"Vzz_1e21_V_per_m2": 3.37, "asymmetry": 0.4}, "Be": {"Vzz_1e21_V_per_m2": -0.26, "asymmetry": 0.76, "isotope": "9Be", "quadrupole_coupling_size_MHz": 0.331, "highest_NQR_line_MHz": 0.181}, "Te1": {"Vzz_1e21_V_per_m2": 17.1, "asymmetry": 0.42}, "Te2": {"Vzz_1e21_V_per_m2": 18.6, "asymmetry": 0.14}}}, "structure": {"cell": {"a": 4.264, "b": 15.336, "c": 11.543}, "sites": [["K", "4c", 0, 0.2556, 0.25], ["Y", "4a", 0, 0, 0], ["Be", "4c", 0, 0.5392, 0.25], ["Te", "4c", 0, 0.9381, 0.25], ["Te", "8f", 0, 0.3695, 0.5741]], "relaxed_in": "r²SCAN+rVV10", "starting_structure": "a calculated one from the Open Quantum Materials Database"}, "ground_state": {"method": "r²SCAN+rVV10", "program": "dft", "energy_above_hull_meV_per_atom": 55, "magnetic_order": "none"}, "run_times": {"this_property": ["r²SCAN+rVV10 single point with electric field gradients (12 atoms, 120 k-points): 51 s on 4 vCPUs (Intel Xeon)."]}}